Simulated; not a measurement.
{"formula": "ZrPd3In2", "space_group": "P4/mmm", "property": "electric field gradients and quadrupole couplings", "method": {"name": "r²SCAN", "program": "our DFT code", "known_error": "In our tests on 74 crystals, 83 quadrupole couplings of various elements lay typically 10% from the measured ones, and within 25% four times in five, though small ones can be far off."}, "notes": ["The gradients are for atoms at rest. Vzz is the tensor's principal value of largest size. A coupling is the size of eQVzz/h, for the isotope's tabulated quadrupole moment Q (Stone, IAEA, INDC(NDS)-0833, 2021). A site's number counts its element's sites in the structure's order.", "Spin–orbit coupling is left out, which can move the gradients at and beside In. In our tests it moved some heavy elements' by next to nothing, and Bi's in Bi₂Se₃ by over half."], "caution": "Some of these results are doubtful; see the notes after them.", "values": {"sites": {"Zr": {"Vzz_1e21_V_per_m2": 3.07, "asymmetry": 0.0, "isotope": "91Zr", "quadrupole_coupling_size_MHz": 13.1, "highest_NQR_line_MHz": 3.92}, "Pd1": {"Vzz_1e21_V_per_m2": -2.55, "asymmetry": 0.0, "isotope": "105Pd", "quadrupole_coupling_size_MHz": 40.7, "highest_NQR_line_MHz": 12.2}, "Pd2": {"Vzz_1e21_V_per_m2": -7.68, "asymmetry": 0.0, "isotope": "105Pd", "quadrupole_coupling_size_MHz": 123, "highest_NQR_line_MHz": 36.8}, "In": {"Vzz_1e21_V_per_m2": -9.13, "asymmetry": 0.0, "Vzz_axis": "along c (along its bonds to In and Zr)", "isotope": "115In", "quadrupole_coupling_size_MHz": 170, "highest_NQR_line_MHz": 28.4}}}, "structure": {"cell": {"a": 3.396, "c": 9.399}, "sites": [["Zr", "1a", 0, 0, 0], ["Pd", "1d", 0.5, 0.5, 0.5], ["Pd", "2h", 0.5, 0.5, 0.1564], ["In", "2g", 0, 0, 0.3346]], "relaxed_in": "r²SCAN", "starting_structure": "a calculated one from the Alexandria database"}, "ground_state": {"method": "r²SCAN", "program": "our DFT code", "energy_above_hull_meV_per_atom": 80, "magnetic_order": "none"}, "notes_on_the_results": {"notes": ["By Löwdin's projections, In's p orbital along the axis of Vzz holds 0.84 electrons, and the two across it 0.69 each on average. These counts move charge from anions to cations, so they compare only between sites with like neighbours, and to about 0.03 electron. In our tests an imbalance of under 0.2 electron followed the gradient poorly.", "The gradient at Pd1 and Pd2 is what is left of large parts that cancel. In our repeats of gradients over 0.3 × 10²¹ V/m² that passed our other checks, our DFT code's and VASP's sizes differed by over a quarter at 3 of 36 sites of Pd and 12 of 55 of Pt.", "At Zr, Pd1 and Pd2, a coarser mesh of k-points may change the gradient by up to a quarter, or by 0.04 × 10²¹ V/m² where it is small.", "The remaining notes are on the crystal's structure and ground state.", "Another structure of this formula, one from Alexandria in space group P-3m1, lies 58 meV per atom below the crystal."]}, "run_times": {"this_property": ["Our DFT code, r²SCAN single point with electric field gradients (6 atoms, 3,468 k-points): 15 s on 16 vCPUs (Intel Xeon).", "Our DFT code, r²SCAN single point with electric field gradients (6 atoms, 1,690 k-points): 34 s on 4 vCPUs (Intel Xeon).", "Our DFT code, r²SCAN single point (6 atoms, 800 k-points): 18 s on 4 vCPUs (Intel Xeon).", "Together these used 7.5 vCPU-minutes."]}}